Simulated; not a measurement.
{"formula": "CaSnCl6", "space_group": "C2/m", "property": "effective masses", "method": {"name": "r²SCAN+rVV10 without spin–orbit coupling or phonons, as the bare bands' conductivity masses, averaged over each edge's carriers at 300 K", "program": "The DFT code and BoltzTraP2 26.3.1", "known_error": "We have no test on bands as narrow as its holes', whose masses depend strongly on the functional, and whose real carriers often hop as small polarons, while in our tests the electrons' masses of 12 semiconductors were 8% off HSE06's."}, "notes": ["A carrier's mass is the harmonic mean over directions.", "The distance to the next band is the least at one k-point, among the states within 0.1 eV of the edge.", "Coordinates of k are in the reciprocal axes of the conventional cell.", "The remaining notes are on the crystal's structure and ground state.", "The gap of a halide in r²SCAN+rVV10 is typically 25 to 35% too narrow, by our tests."], "values": {"electron_mass_mₑ": 0.74, "electron_masses_by_direction_mₑ": {"along c": 0.56, "normal to the bc plane": 0.69, "along b": 1.2}, "electron_mass_within_layers_mₑ": 0.62, "electron_density_of_states_mass_mₑ": 0.72, "effective_density_of_conduction_states_at_300_K_per_cm3": 1.5e+19, "conduction_bottom_at": "Γ", "distance_to_the_next_conduction_band_eV": 3.77, "hole_mass_mₑ": 4.8, "hole_masses_by_direction_mₑ": {"at 17° from [10−1]": 2.7, "at 16° from [101]": 6.2, "along b": 11}, "hole_mass_within_layers_mₑ": 3.7, "hole_density_of_states_mass_mₑ": 7.1, "effective_density_of_valence_states_at_300_K_per_cm3": 4.7e+20, "valence_top_at": "near k = (0.59, 0, −0.59)", "distance_to_the_next_valence_band_eV": 0.04}, "structure": {"cell": {"a": 6.5, "b": 10.796, "c": 6.391, "beta": 106.38}, "sites": [["Ca", "2a", 0, 0, 0], ["Sn", "2d", 0, 0.5, 0.5], ["Cl", "4i", 0.2507, 0, 0.7248], ["Cl", "8j", 0.2147, 0.3399, 0.7339]], "relaxed_in": "r²SCAN+rVV10", "starting_structure": "a calculated one from the Alexandria database"}, "ground_state": {"method": "r²SCAN+rVV10", "program": "dft", "energy_above_hull_meV_per_atom": 20, "magnetic_order": "none"}, "run_times": {"this_property": ["r²SCAN+rVV10 single point with band energies, 2 runs (8 atoms, 45 k-points): 11 s (bands at 1 k-point) and 25 s (bands at 75 k-points) on 4 vCPUs (Intel Xeon).", "r²SCAN+rVV10 single point with band energies, 4 runs (8 atoms, 45 k-points): from 9 s (bands at 320 k-points) to 23 s (bands at 265 k-points) on 16 vCPUs (Intel Xeon), summing to 58 s.", "BoltzTraP2, band interpolation and Boltzmann transport (8 atoms, 6 bands, 594 irreducible k-points): 5 s on 4 vCPUs (AMD EPYC).", "Together these used 18 vCPU-minutes."]}}